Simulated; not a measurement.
{"material": "amorphous SiO₂/largely crystalline HfO₂ with an oxide layer of 75% V and 25% W", "family": "dipole layers between amorphous silica and largely crystalline hafnia", "design": {"dopant": "W", "codopant": "V", "share": 75}, "added_cations_1e14_per_cm2": {"V": 5.44, "W": 1.81}, "method": "Learned potentials made this structure. NEP89 quenched the two films, and PET-MAD relaxed them, and then, with every mass set to 25 u, melted the middle of the stack at 5000 K, held it at 3200 K for 4.5 ps, cooled it to 1400 K in 9 ps and then to 100 K, and relaxed it. r²SCAN at 500 eV (PAW, Γ point, dipole correction) then relaxed it for up to 12 steps, towards 0.12 eV/Å. Atoms tagged 0 stayed where the potentials put them, and those tagged 2 moved as one body. The undoped stacks' and crystalline oxides' values were calculated beforehand in the DFT code, with the same PAW files. A threshold shift is the vacuum step of a blank, which is the same stack with a layer of HfO₂, less this stack's.", "check_against_measurements": "This method missed its check: for six elements, differences between mean shifts were 0.32 V off, where 0.25 was allowed and predicting no change gives 0.44. That supports a large change's direction, and not its size. The other quantities are unchecked. No measured shift was compared for V. No measured shift was compared for W.", "limits": "There is no silicon channel, gate metal or fixed charge, and the layer was put at the interface by hand. The potentials have no explicit long-range electrostatics. PET-MAD's energies favour large dipoles more than r²SCAN's do, so it probably exaggerates differences between layers. The slab's free faces can set its gap. The melt's height is fixed by an assumed volume for each oxide, which the added thickness mostly repeats.", "note": "This is one small glass. Its step scatters from glass to glass by 0.6 to 1.2 V, depending on the layer, so only the mean of many is a prediction. A state's shares are as the DFT code divides it among the atoms, and another division would give other shares.", "zero_of_the_shifts": "The blank only adds HfO₂ to HfO₂, which should shift nothing, yet its vacuum step lies 0.26 ± 0.05 V from that of the stack with no layer, for an unknown cause. So the zero of these shifts is unsure by about that much, and those from the blank were mostly more negative than the measured ones. This layer's mean shift is negative from the blank and positive from the stack with no layer, so the calculation doesn't show which way it moves a threshold.", "threshold_shift_of_all_cells_V": {"mean": -0.19, "standard_error": 0.072, "cells": 119, "mean_from_the_stack_with_no_layer": 0.081}, "left_out_of_the_mean_because": "the gap was under 0.2 eV", "r2SCAN": {"vacuum_step_hafnia_less_silica_eV": -2.927, "slab_gap_eV": 0.055, "highest_filled_state_shares": {"O": 0.95, "Si": 0.05, "Hf": 0.0, "V": 0.0, "W": 0.0}, "lowest_empty_state_shares": {"O": 0.22, "Si": 0.0, "Hf": 0.03, "V": 0.75, "W": 0.0}, "threshold_shift_V": 1.782, "largest_force_left_eV_per_angstrom": 0.077, "dopants": {"V": {"effective_coordination_number": 3.73, "oxygen_bond_angstrom": 1.732, "share_of_its_oxygens_on_Si": 0.0, "share_of_its_oxygens_on_Hf": 0.71}, "W": {"effective_coordination_number": 3.92, "oxygen_bond_angstrom": 1.774, "share_of_its_oxygens_on_Si": 0.12, "share_of_its_oxygens_on_Hf": 0.5}}, "Si_O_Si_bridges": 48, "oxygens_on_one_Si": 1, "O_O_bonds": 0}, "structure_from_the_learned_potentials": {"cell_angstrom": [10.5, 10.5, 30.0], "elements": "O O O O O O O O O Si O O Si Si O Si Si Si O O O O O O O Si O O O O O Si O O O O O O O O O O Si Si Si O Si O O O Si O O O Si Si O O Si Si Si O Si O Si Si O O Si O Si Si O Hf O O Hf Hf Hf O O Hf Hf O O O O Hf O O O O Hf Hf Hf Hf Hf O O O O Hf Hf O O O Hf O Hf O O O Hf Hf O O Hf O O Hf O Hf O O O Hf Hf O O O O O O Hf O O O O O O O O O O O O O V V W O O O O O O O O V O O O O O V W O V O V O O O", "tags": "01101110110101000101001000100111001000011100110111111101000100000100111121112212122111121122111111222112222212221121222222121221111122122212111111111111111111111111111111111", "positions_angstrom": [[2.528, 2.356, 7.662], [2.601, 8.348, 11.544], [9.599, 0.509, 10.414], [9.384, 2.866, 5.389], [2.777, 2.706, 12.128], [0.703, 4.364, 11.615], [9.813, 9.646, 12.614], [5.701, 1.542, 8.047], [4.327, 1.85, 10.223], [2.214, 8.101, 9.843], [9.777, 0.232, 5.659], [1.426, 6.64, 10.354], [1.121, 2.605, 8.436], [9.666, 0.689, 12.028], [4.651, 5.591, 5.12], [5.046, 5.304, 8.274], [5.757, 1.38, 6.435], [10.043, 9.642, 9.607], [10.267, 6.33, 7.475], [8.276, 1.462, 12.623], [6.161, 8.542, 7.777], [0.676, 4.146, 8.28], [5.097, 8.503, 12.564], [8.3, 8.687, 6.108], [2.06, 7.514, 8.26], [2.782, 2.344, 6.044], [3.579, 0.219, 12.255], [6.246, 7.569, 5.334], [6.214, 5.723, 7.242], [9.241, 8.443, 10.352], [1.121, 9.374, 9.726], [0.205, 5.808, 10.956], [2.756, 3.814, 5.356], [6.211, 10.37, 5.96], [6.921, 2.169, 10.351], [10.495, 1.789, 7.595], [9.468, 9.701, 8.114], [2.093, 6.323, 5.95], [4.251, 1.66, 5.822], [3.799, 8.8, 9.425], [1.272, 2.292, 10.0], [6.342, 8.246, 10.244], [6.706, 8.83, 6.28], [8.045, 3.649, 5.976], [3.601, 9.121, 12.479], [5.488, 1.989, 12.526], [3.29, 5.213, 5.938], [7.719, 8.083, 12.495], [0.339, 1.756, 12.377], [4.822, 6.546, 9.212], [4.018, 1.708, 11.809], [5.505, 3.992, 9.108], [6.638, 10.349, 11.597], [8.588, 10.299, 15.722], [1.117, 7.121, 6.989], [6.844, 1.417, 11.786], [1.428, 1.684, 5.395], [7.371, 4.934, 5.148], [9.78, 4.975, 8.241], [1.257, 2.836, 11.537], [6.162, 5.963, 5.637], [6.855, 2.518, 5.999], [9.676, 9.382, 6.543], [8.59, 4.231, 7.416], [10.389, 1.69, 5.963], [5.228, 8.12, 9.087], [3.717, 4.89, 7.468], [0.492, 8.458, 6.298], [6.455, 8.762, 11.74], [9.552, 5.37, 9.82], [5.606, 2.412, 9.397], [9.254, 8.201, 11.952], [3.473, 9.171, 24.88], [3.372, 3.477, 18.431], [10.442, 2.895, 21.048], [6.674, 3.117, 14.725], [1.724, 2.771, 24.45], [1.724, 8.02, 24.448], [10.425, 4.444, 19.571], [6.976, 6.73, 24.817], [1.485, 3.267, 19.116], [3.473, 5.356, 23.35], [5.224, 8.019, 24.449], [10.378, 5.086, 17.421], [5.563, 0.702, 16.011], [2.084, 4.128, 16.682], [6.64, 5.378, 21.172], [10.477, 0.106, 23.349], [7.017, 2.11, 17.469], [8.711, 5.907, 19.804], [10.472, 3.921, 24.874], [5.223, 9.486, 23.06], [1.662, 1.864, 20.758], [5.177, 1.937, 20.769], [5.288, 6.813, 20.713], [7.754, 1.731, 15.65], [7.07, 4.365, 19.401], [4.919, 8.656, 19.84], [10.475, 6.732, 24.816], [3.475, 1.481, 24.822], [1.724, 4.235, 23.058], [6.804, 9.56, 19.794], [3.384, 10.068, 19.17], [8.726, 9.49, 23.056], [1.726, 1.508, 22.868], [8.727, 6.761, 22.862], [8.724, 2.769, 24.443], [10.475, 9.173, 24.874], [8.758, 1.778, 20.71], [6.971, 3.92, 24.87], [5.221, 1.507, 22.862], [6.975, 1.48, 24.813], [0.024, 9.644, 19.65], [1.665, 6.91, 20.772], [5.224, 6.758, 22.865], [9.003, 5.489, 15.076], [5.222, 2.77, 24.444], [8.723, 4.238, 23.055], [8.73, 1.51, 22.86], [10.473, 5.355, 23.348], [1.726, 6.757, 22.865], [6.974, 0.103, 23.348], [10.476, 0.352, 21.286], [3.474, 3.922, 24.876], [10.292, 8.04, 21.014], [6.973, 5.355, 23.348], [3.474, 0.104, 23.354], [0.232, 5.493, 21.279], [3.579, 1.464, 18.055], [5.446, 0.605, 19.163], [3.476, 6.021, 21.098], [3.508, 0.419, 21.09], [1.727, 9.484, 23.056], [8.725, 8.022, 24.445], [7.002, 0.348, 21.258], [3.474, 6.73, 24.82], [10.474, 1.48, 24.82], [5.222, 4.236, 23.054], [7.041, 9.739, 17.772], [6.974, 9.171, 24.873], [6.998, 2.826, 20.883], [3.418, 2.944, 20.618], [8.551, 8.441, 19.363], [8.796, 3.318, 19.204], [4.207, 4.132, 14.095], [9.241, 2.896, 15.934], [5.308, 3.397, 19.132], [5.357, 1.552, 17.374], [6.286, 6.637, 17.054], [2.306, 8.699, 15.666], [6.0, 6.208, 18.806], [1.193, 6.079, 19.025], [3.375, 5.571, 18.115], [0.834, 9.44, 15.306], [2.996, 9.437, 17.152], [3.221, 8.907, 14.122], [10.013, 6.77, 12.136], [1.979, 6.918, 16.036], [1.868, 5.636, 17.292], [5.608, 5.713, 15.746], [7.953, 7.523, 16.604], [7.578, 4.913, 17.36], [2.025, 8.644, 19.827], [4.636, 3.153, 16.651], [5.288, 4.034, 15.224], [8.573, 9.133, 17.086], [7.062, 7.962, 21.163], [9.039, 4.618, 16.387], [8.902, 0.414, 19.249], [8.696, 7.254, 20.812], [10.292, 9.038, 17.652], [5.356, 7.912, 16.957], [1.511, 0.517, 19.249]]}, "structure_after_r2SCAN": {"cell_angstrom": [10.5, 10.5, 30.0], "elements": "O O O O O O O O O Si O O Si Si O Si Si Si O O O O O O O Si O O O O O Si O O O O O O O O O O Si Si Si O Si O O O Si O O O Si Si O O Si Si Si O Si O Si Si O O Si O Si Si O Hf O O Hf Hf Hf O O Hf Hf O O O O Hf O O O O Hf Hf Hf Hf Hf O O O O Hf Hf O O O Hf O Hf O O O Hf Hf O O Hf O O Hf O Hf O O O Hf Hf O O O O O O Hf O O O O O O O O O O O O O V V W O O O O O O O O V O O O O O V W O V O V O O O", "tags": "01101110110101000101001000100111001000011100110111111101000100000100111121112212122111121122111111222112222212221121222222121221111122122212111111111111111111111111111111111", "positions_angstrom": [[2.528, 2.356, 7.662], [2.606, 8.292, 11.52], [9.542, 0.508, 10.427], [9.384, 2.866, 5.389], [2.734, 2.67, 12.152], [0.689, 4.36, 11.624], [9.741, 9.647, 12.614], [5.701, 1.542, 8.047], [4.316, 1.897, 10.213], [2.197, 8.095, 9.826], [9.777, 0.232, 5.659], [1.398, 6.631, 10.338], [1.121, 2.605, 8.436], [9.628, 0.686, 12.03], [4.651, 5.591, 5.12], [5.046, 5.304, 8.274], [5.757, 1.38, 6.435], [10.02, 9.642, 9.607], [10.267, 6.33, 7.475], [8.199, 1.538, 12.641], [6.161, 8.542, 7.777], [0.676, 4.146, 8.28], [5.104, 8.531, 12.553], [8.3, 8.687, 6.108], [2.06, 7.514, 8.26], [2.782, 2.344, 6.044], [3.548, 0.198, 12.139], [6.246, 7.569, 5.334], [6.214, 5.723, 7.242], [9.203, 8.449, 10.348], [1.095, 9.373, 9.764], [0.188, 5.797, 10.944], [2.756, 3.814, 5.356], [6.211, 10.37, 5.96], [6.905, 2.166, 10.324], [10.495, 1.789, 7.595], [9.468, 9.701, 8.114], [2.093, 6.323, 5.95], [4.251, 1.66, 5.822], [3.791, 8.815, 9.42], [1.251, 2.276, 10.008], [6.321, 8.224, 10.231], [6.706, 8.83, 6.28], [8.045, 3.649, 5.976], [3.606, 9.115, 12.398], [5.462, 1.914, 12.523], [3.29, 5.213, 5.938], [7.697, 8.036, 12.489], [0.274, 1.77, 12.386], [4.796, 6.551, 9.204], [3.975, 1.701, 11.773], [5.514, 4.011, 9.125], [6.722, 10.317, 11.574], [8.302, 10.669, 15.02], [1.117, 7.121, 6.989], [6.798, 1.39, 11.719], [1.428, 1.684, 5.395], [7.371, 4.934, 5.148], [9.78, 4.975, 8.241], [1.222, 2.831, 11.535], [6.162, 5.963, 5.637], [6.855, 2.518, 5.999], [9.676, 9.382, 6.543], [8.59, 4.231, 7.416], [10.389, 1.69, 5.963], [5.21, 8.119, 9.063], [3.717, 4.89, 7.468], [0.492, 8.458, 6.298], [6.459, 8.733, 11.714], [9.534, 5.357, 9.824], [5.593, 2.434, 9.367], [9.225, 8.181, 11.935], [3.318, 9.837, 24.532], [3.273, 3.94, 18.022], [10.32, 3.495, 20.721], [6.545, 3.75, 14.24], [1.569, 3.436, 24.102], [1.57, 8.685, 24.1], [10.27, 4.987, 19.254], [6.821, 7.396, 24.469], [1.384, 3.855, 18.785], [3.318, 6.021, 23.002], [5.07, 8.684, 24.101], [10.218, 5.372, 17.11], [5.327, 1.106, 15.507], [1.939, 4.552, 16.273], [6.542, 6.055, 20.831], [10.323, 0.772, 23.001], [6.897, 2.49, 16.83], [8.575, 6.425, 19.384], [10.317, 4.587, 24.526], [5.068, 10.152, 22.713], [1.544, 2.442, 20.383], [5.094, 2.475, 20.36], [5.155, 7.461, 20.357], [7.559, 2.167, 14.873], [6.918, 4.948, 19.07], [4.824, 9.254, 19.454], [10.32, 7.398, 24.468], [3.321, 2.147, 24.475], [1.57, 4.901, 22.71], [6.796, 10.189, 19.398], [3.272, 10.618, 18.82], [8.572, 10.156, 22.709], [1.572, 2.174, 22.52], [8.573, 7.426, 22.514], [8.569, 3.434, 24.095], [10.32, 9.839, 24.526], [8.596, 2.409, 20.422], [6.817, 4.585, 24.522], [5.066, 2.173, 22.514], [6.821, 2.146, 24.466], [-0.135, 10.238, 19.294], [1.502, 7.497, 20.4], [5.069, 7.424, 22.517], [8.939, 5.849, 14.794], [5.068, 3.435, 24.096], [8.569, 4.904, 22.707], [8.575, 2.176, 22.513], [10.319, 6.02, 23.0], [1.572, 7.423, 22.517], [6.82, 0.769, 23.0], [10.365, 0.968, 20.925], [3.32, 4.588, 24.528], [10.139, 8.66, 20.673], [6.818, 6.021, 23.0], [3.32, 0.77, 23.006], [0.013, 6.148, 20.937], [3.468, 1.935, 17.67], [5.394, 1.141, 18.715], [3.334, 6.679, 20.75], [3.37, 0.999, 20.726], [1.572, 10.149, 22.708], [8.571, 8.688, 24.097], [6.748, 0.973, 20.916], [3.319, 7.396, 24.472], [10.32, 2.146, 24.472], [5.067, 4.902, 22.706], [7.07, 10.287, 17.321], [6.82, 9.837, 24.526], [6.84, 3.475, 20.599], [3.332, 3.488, 20.21], [8.468, 8.902, 18.985], [8.626, 3.837, 18.879], [4.066, 4.664, 13.646], [9.03, 3.232, 15.43], [5.235, 3.885, 18.697], [5.258, 2.0, 16.857], [6.142, 7.126, 16.692], [2.105, 9.097, 15.449], [5.837, 6.74, 18.453], [0.993, 6.626, 18.67], [3.172, 6.026, 17.75], [0.802, 10.062, 14.956], [2.865, 9.817, 16.896], [3.192, 8.98, 14.033], [10.004, 6.769, 12.126], [1.508, 7.39, 15.811], [1.632, 6.012, 16.96], [5.373, 6.234, 15.411], [7.819, 7.904, 16.186], [7.399, 5.337, 16.98], [1.846, 9.227, 19.469], [4.508, 3.61, 16.193], [5.125, 4.572, 14.796], [8.406, 9.598, 16.436], [6.962, 8.605, 20.782], [8.87, 4.922, 16.058], [8.606, 0.908, 19.116], [8.568, 7.801, 20.402], [10.006, 9.806, 17.222], [5.311, 8.47, 16.619], [1.356, 1.091, 18.88]]}, "run_times": ["melt and quench of 2 cells with the learned potential PET-MAD, 64 runs (173 atoms): 3,516 to 6,441 s each on 4 vCPUs (AMD EPYC).", "r²SCAN relaxation, 128 runs (173 atoms): 107 to 1,546 s each on 16 vCPUs (AMD EPYC, Intel Xeon).", "HSE06 single point, 4 runs (173 atoms): 647 to 3,188 s each on 16 vCPUs (AMD EPYC, Intel Xeon)."]}